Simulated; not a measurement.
{"formula": "PdAu2Ge4", "space_group": "P2/m", "property": "plasma frequency and Fermi velocity", "method": {"name": "r²SCAN", "program": "The DFT code and BoltzTraP2 26.3.1", "known_error": "In our tests on 28 metals, its plasma frequencies missed the measured ones by 13% in the median and were mostly too high, most of all in the magnets Fe and FeSn, at 1.7 and 2.6 times the measured."}, "notes": ["BoltzTraP2 interpolated the bands from 3056 irreducible k-points. The sums over the Fermi surface are at 300 K, without spin–orbit coupling. The plasma frequency is Drude's, unscreened. All electrons are taken to have one mean free path λ, which isn't calculated. Correlations that make electrons heavier are left out."], "structure": {"cell": {"a": 4.747, "b": 4.156, "c": 7.321, "beta": 106.75}, "sites": [["Pd", "1a", 0, 0, 0], ["Au", "2n", 0.294, 0.5, 0.6053], ["Ge", "2m", 0.4296, 0, 0.8173], ["Ge", "2n", 0.1275, 0.5, 0.2225]], "relaxed_in": "r²SCAN", "starting_structure": "a calculated one from the Alexandria database"}, "values": {"plasma_frequency_eV": 5.16, "rms_fermi_velocity_1e5_m_per_s": 7.65, "resistivity_times_mean_free_path_1e-16_ohm_m2": 15.0, "lowest_plasma_frequency_eV": 4.09, "highest_plasma_frequency_eV": 5.79, "resistivity_times_mean_free_path_along_best_axis_1e-16_ohm_m2": 12.0, "resistivity_times_mean_free_path_along_worst_axis_1e-16_ohm_m2": 22.9}, "ground_state": {"method": "r²SCAN", "program": "dft", "energy_above_hull_meV_per_atom": 128, "magnetic_order": "none"}, "notes_on_the_results": {"notes": ["The plasma frequency is 5.79 eV along b, 5.44 at 16° from a and 4.09 at 16° from the normal to the ab plane, with a root mean square of 5.16. On their own k-mesh, these sums have 0.34 states per eV and atom at the Fermi level.", "The resistivity times λ is 12.0 × 10⁻¹⁶ Ω m² along b, 13.7 at 13° from a and 22.9 at 13° from the normal to the ab plane, with a harmonic mean of 15.0."]}, "run_times": {"this_property": ["r²SCAN single point with band energies, 8 runs (7 atoms, 324 k-points): from 10 s (bands at 162 k-points) to 27 s (bands at 1,528 k-points) on 16 vCPUs (AMD EPYC), summing to 2.2 min.", "BoltzTraP2, band interpolation and Boltzmann transport, 4 runs (7 atoms, 5 bands): from 9 s (162 irreducible k-points) to 63 s (3,056 irreducible k-points) on 4 vCPUs (AMD EPYC), summing to 93 s.", "Together these used 42 vCPU-minutes."]}}